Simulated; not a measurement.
{"formula": "Gd5V2O12", "space_group": "C2", "property": "a calculation that gave no result", "of": {"calculation": "a slab", "settings": {"faces": 3, "most_electrons": 3000, "hybrid_electrons": 1650, "states": true, "thickness": 12, "hybrid": true}, "face": "(1 1 -1)"}, "method": {"name": "a slab, for the crystal as relaxed in r²SCAN+U (U = 1 eV on V)", "program": "dft"}, "notes": ["The remaining notes are on the crystal's structure and ground state.", "In our tests on oxides, the gap in r²SCAN with a U missed measured ones by 0.5 eV on average, and was about as often too wide as too narrow.", "r²SCAN+U can choose the wrong magnetic order, or give one to a crystal that really has none."], "caution": "Some of these results are doubtful; see the notes after them.", "structure": {"cell": {"a": 12.257, "b": 5.861, "c": 7.372, "beta": 107.47}, "sites": [["Gd", "2a", 0, 0, 0], ["Gd", "4c", 0.1906, 0.5014, 0.3321], ["Gd", "4c", 0.1925, 0.5026, 0.8575], ["V", "2b", 0, 0.2664, 0.5], ["V", "2b", 0, 0.793, 0.5], ["O", "4c", 0.0003, 0.5059, 0.3245], ["O", "4c", 0.0011, 0.9885, 0.6803], ["O", "4c", 0.1535, 0.251, 0.0773], ["O", "4c", 0.1544, 0.7509, 0.078], ["O", "4c", 0.1563, 0.7408, 0.577], ["O", "4c", 0.1563, 0.2549, 0.5768]], "relaxed_in": "r²SCAN+U (U = 1 eV on V)", "starting_structure": "a guess, made by putting other elements into another crystal's structure, and relaxing or resizing it with learned potentials"}, "ground_state": {"method": "r²SCAN+U", "program": "dft", "energy_above_hull_meV_per_atom": 8, "magnetic_order": "ferrimagnetic", "kind_of_order_is_decided_in_this_method": false}, "notes_on_the_results": {"notes": ["Those differ slightly, which adds to the error of any difference between the runs, and can by itself fail a check.", "The slab of (1 1 -1) gave no values. A run needed more time or memory than it was given.", "The remaining notes are on the crystal's structure and ground state.", "The magnetic order is undecided, since the lowest states are too close to rank with confidence."]}, "run_times": {"this_calculation": ["The learned potential PET-OMat, first guess at the structure, which DFT may not use (19 atoms): 20 s on 4 vCPUs (AMD EPYC).", "The learned potential PET-OMat, screening and relaxations of candidate slabs, 5 runs (at most 96 atoms): from 68 s (1 face) to 5.5 min (14 faces) on 16 vCPUs, summing to 16 min.", "r²SCAN+U single point, 17 runs (spin-polarised): from 25 s (19 atoms, 60 k-points) to 17 min (57 atoms, 64 k-points, cell with vacuum) on 16 vCPUs, summing to 83 min.", "r²SCAN+U single point, 4 runs (19 atoms, spin-polarised): from 47 s to 57 s (both of those: 48 k-points) on 4 vCPUs (AMD EPYC), summing to 3.6 min.", "r²SCAN+U single point, 3 runs (114 atoms, spin-polarised, cell with vacuum): from 15 min (40 k-points) to 81 min (32 k-points) on 32 vCPUs, summing to 1.9 h.", "r²SCAN+U single point, out of memory, 2 runs (spin-polarised, cell with vacuum): 10 s (114 atoms, 6 k-points) and 23 s (95 atoms, 56 k-points) on 32 vCPUs (AMD EPYC).", "r²SCAN+U single point, with its SCF unconverged (114 atoms, 6 k-points, spin-polarised, cell with vacuum): 3.4 h on 32 vCPUs (AMD EPYC).", "r²SCAN+U single point (114 atoms, 6 k-points, spin-polarised, cell with vacuum): 26 min on 32 vCPUs (AMD EPYC).", "r²SCAN+U relaxation in a fixed cell, 6 runs (spin-polarised): from 51 s (19 atoms, 60 k-points, 7 steps) to 5.0 min (76 atoms, 6 k-points, cell with vacuum, 6 steps) on 16 vCPUs (AMD EPYC), summing to 15 min.", "r²SCAN+U relaxation in a fixed cell (114 atoms, 15 k-points, spin-polarised, cell with vacuum, 7 steps): 15 min on 32 vCPUs (AMD EPYC).", "r²SCAN+U relaxation in a fixed cell (114 atoms, 6 k-points, spin-polarised, cell with vacuum, 18 steps): 2.9 h on 32 vCPUs (AMD EPYC).", "r²SCAN+U single point with band energies (114 atoms, 32 k-points, bands at 17 k-points, spin-polarised, cell with vacuum): 16 min on 32 vCPUs (AMD EPYC).", "r²SCAN+U single point with band energies (57 atoms, 12 k-points, bands at 29 k-points, spin-polarised, cell with vacuum): 3.1 min on 16 vCPUs (AMD EPYC).", "r²SCAN+U single point with band energies (19 atoms, 30 k-points, bands at 1 k-point, spin-polarised): 44 s on 4 vCPUs (AMD EPYC).", "HSE06 single point with band energies (19 atoms, 30 k-points, bands at 2 k-points, spin-polarised): 77 s on 16 vCPUs (AMD EPYC).", "HSE06 single point (38 atoms, 6 k-points, spin-polarised, cell with vacuum): 48 min on 16 vCPUs (AMD EPYC).", "Together these used 337 vCPU-hours."]}}